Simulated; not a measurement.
{"formula": "Ag2CdSiTeS3", "space_group": "Cm", "property": "relaxed structure and formation energy", "method": {"name": "r²SCAN", "program": "dft", "known_error": "On compounds other than oxides and halides in our tests, it missed measured formation enthalpies by 0.06 eV per atom and volumes by 1.6% on average. Its competing phases and elements may have used any of our builds. Put on one zero, their energies agreed within 0.13 meV per atom in nine of ten, but about one magnetic run in fifty ended in another state."}, "notes": ["A learned potential took the relaxation's first steps, and DFT finished it. No distortion of lower symmetry was looked for, except any that an order of spins or orbitals brings, so the crystal may be unstable against one.", "The values with spin–orbit coupling rest on a further run, with no atom moved. All the others leave it out.", "The hull is built from a list of measured and predicted phases of these elements, in the same method. Most of those were relaxed by a learned potential and then loosely by DFT, which in a few left the potential's cell as it was.", "In our tests the cohesive energies of 22 transition metals missed by 0.4 eV per atom on average, and a compound carries its elements' errors in proportion.", "A label such as S1 counts that element's sites, in the structure's order.", "The formation energy is relative to fcc Ag, hcp Cd, diamond Si, trigonal Te and orthorhombic S₈.", "Our list of phases has no other structure of this formula, so none was compared.", "r²SCAN puts Cu's and Ag's filled d levels too high, so such a compound's gap is typically 0.6 to 1.1 eV too narrow, and can close."], "values": {"formation_energy_eV_per_atom": -0.459, "energy_above_hull_meV_per_atom": 72, "cohesive_energy_eV_per_atom": 3.29, "band_gap_eV": 0.96, "gap_is_direct": false, "least_direct_gap_eV": 1.16, "density_g_per_cm3": 4.98, "volume_Å3_per_atom": 24.2, "magnetic_order": "none", "formation_energy_with_spin_orbit_eV_per_atom": -0.456, "band_gap_with_spin_orbit_eV": 0.95, "least_direct_gap_with_spin_orbit_eV": 1.14, "dimensions_of_bonding": 3, "is_polar": true, "nearest_neighbours_Å": {"Si–S": 2.13, "Si–Te": 2.52, "Ag–S": 2.55, "Cd–S": 2.57}, "neighbours": {"Ag": "3 S (2 at 2.55 and 1 at 2.56 Å), 1 Te at 2.82 Å and 1 Ag at 3.31 Å [AgS₃Te, with angles of 97 to 125°]", "Cd": "3 S (1 at 2.57 and 2 at 2.61 Å) and 1 Te at 2.80 Å [CdS₃Te tetrahedron, angles 104 to 119°]", "Si": "3 S (1 at 2.13 and 2 at 2.15 Å) and 1 Te at 2.52 Å [SiS₃Te tetrahedron, angles 104 to 113°]", "Te": "1 Si at 2.52 Å, 1 Cd at 2.80 Å and 2 Ag at 2.82 Å", "S1": "1 Si at 2.13 Å, 2 Ag at 2.55 Å and 1 Cd at 2.57 Å", "S2": "1 Si at 2.15 Å, 2 Ag at 2.55 and 2.56 Å and 1 Cd at 2.61 Å"}, "shortest_distances_of_other_pairs_Å": {"Ag–Cd": 3.81, "Ag–Si": 3.89, "Cd–Si": 3.97}, "lowest_mixture_of_other_formulas": [{"formula": "Cd2SiS4", "space_group": "I-42m", "share_of_atoms": 0.438, "formation_energy_eV_per_atom": -0.801, "structure_is_from": "Alexandria"}, {"formula": "Ag2Te", "space_group": "P2_1/c", "share_of_atoms": 0.375, "formation_energy_eV_per_atom": -0.103, "structure_is_from": "our own calculations"}, {"formula": "SiS2", "space_group": "Ibam", "share_of_atoms": 0.188, "formation_energy_eV_per_atom": -0.759, "structure_is_from": "the Materials Project"}], "energy_above_that_mixture_meV_per_atom": 72}, "structure": {"cell": {"a": 8.236, "b": 7.94, "c": 7.135, "beta": 123.92}, "sites": [["Ag", "4b", 0, 0.2085, 0], ["Cd", "2a", 0.4714, 0, 0.4702], ["Si", "2a", 0.9532, 0, 0.4617], ["Te", "2a", 0.3198, 0, 0.7367], ["S", "2a", 0.8454, 0, 0.6725], ["S", "4b", 0.3625, 0.2832, 0.2453]], "relaxed_in": "r²SCAN", "before_relaxation": {"source": "a calculated one from the Open Quantum Materials Database", "space_group": "Cm", "cell": {"a": 8.293, "b": 8.023, "c": 7.199, "beta": 124.33}, "sites": [["Ag", "4b", 0, 0.2153, 0], ["Cd", "2a", 0.4875, 0, 0.4701], ["Si", "2a", 0.9647, 0, 0.4627], ["Te", "2a", 0.3339, 0, 0.7333], ["S", "2a", 0.8632, 0, 0.6791], ["S", "4b", 0.3683, 0.2836, 0.2459]]}}, "notes_on_the_results": {"notes": ["Through its 1 Te and 3 S, Ag shares corners with 4 Ag (Ag–S/Te–Ag 81 to 110°), 4 Cd and 4 Si. Through its 1 Te and 3 S, Cd shares corners with 8 Ag and 4 Si. Through its 1 Te and 3 S, Si shares corners with 8 Ag and 4 Cd.", "No moments survive from a start with parallel spins.", "The band gap is indirect, from a point near k = (0.75, 0, −0.17) to Γ. The least direct gap lies at Γ. Here k is in the reciprocal axes of the conventional cell."]}, "run_times": {"relaxation_and_ground_state": ["The learned potential PET-MAD, first guess at the structure, which DFT may not use (8 atoms): 13 s on 4 vCPUs (Intel Xeon).", "r²SCAN single point, 4 runs (8 atoms): from 8 s (75 k-points) to 40 s (256 k-points) on 4 vCPUs, summing to 74 s.", "r²SCAN relaxation (8 atoms, 100 k-points, 6 steps): 17 s on 4 vCPUs (AMD EPYC 9R45).", "r²SCAN single point with band energies (8 atoms, 128 k-points, bands at 173 k-points): 21 s on 16 vCPUs (Intel Xeon).", "r²SCAN single point with band energies, 2 runs (8 atoms, 128 k-points): 13 s (bands at 21 k-points) and 17 s (bands at 15 k-points) on 4 vCPUs (AMD EPYC 9R45).", "r²SCAN+SOC single point with band energies (8 atoms, 75 k-points, bands at 11 k-points): 22 s on 4 vCPUs (AMD EPYC).", "Together these used 16 vCPU-minutes."]}}